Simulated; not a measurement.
{"material": "amorphous Ga₀.₇Al₀.₃O₁.₅ on Si", "family": "amorphous insulators on silicon, germanium and other cubic channels", "design": {"channel": "Si", "host": "Ga", "guest": "Al", "share": 0.3, "nitrogen": 0}, "what": "one periodic stack of amorphous Ga₀.₇Al₀.₃O₁.₅ and Si(001), with two interfaces", "formula": "Al16Ga38O97Si88", "method": "A stack is periodic, with two abrupt interfaces on Si(001), and has no native oxide, interlayer, hydrogen or fixed charge. The insulator has just enough extra anions to take the electrons of the faces' cut bonds. The insulator was melted and quenched between the faces by the learned potential PET-MAD, with every mass set to 25 u, under restraints that keep the channel whole, its back bonds free of anions, the anions apart and the film unpolarised. Then r²SCAN relaxed it for up to about eight steps at one k-point, with the channel's inner planes held, and lined up the two sides by the potentials at their atoms. The insulator's edges are medians over 6 cells of the glass alone, which PET-MAD quenched and r²SCAN relaxed. They are from PBE0 with 1/ε∞ of exact exchange, in one snapshot of PET-MAD's zero-point and 300 K vibrations. The channel's edges are HSE06's at r²SCAN's lattice, with the valence edge raised as spin–orbit coupling raises r²SCAN's. The code is our DFT code, but for the channel's lattice and spin–orbit shift and the glass's ε∞, which are VASP's.", "check_against_measurements": {"summary": "This method failed its check, against internal photoemission from one group on 12 channels and photoemission from seven groups on silicon. Between channels, a change in the insulator's conduction edge over the channel's valence edge was 0.68 eV off (root mean square), where 0.5 was allowed and predicting no change gives 0.70. A change of insulator was 0.69 eV off for electrons, against 0.64, and 0.87 for holes, against 0.92. Without silica, both were about twice as far off as predicting no change. Against internal photoemission, the conduction edges of insulators other than silica lay 0.5 eV too low on silicon, on average, and 0.5 eV too high on germanium. Barriers for holes were 0.7 eV too high on average, and Al₂O₃'s and HfO₂'s on silicon 0.9 to 2.3 eV too high. Nine of the alloy channels weren't compared, SiGe among them. The channel's gap, which the barrier for electrons subtracts, is unchecked, as are the density, the permittivity and the bonds.", "properties": {}}, "caveats": ["The potential feels no long-range field, and it sets where the ions near the interface end up, and so the interface's dipole. Melting eight pairs again in r²SCAN moved their mean barriers by up to 0.7 eV, and the standard errors leave that out.", "A stack has a gap if r²SCAN gives it over 0.3 eV at its one k-point. The others are averaged in, and the mean is unsound if they are the majority.", "By our own rule, a cell is partly crystallised if its cations' strongest Bragg peak is over half a perfect crystal's. Glassy ones have 0.15 to 0.4 of it, and some lie between.", "The hybrid's gaps of these glasses can miss those of real films by about 2 eV either way. Silica's is 9.9 eV against a measured 8.9 (Afanas'ev and Stesmans, 2000)."], "this_stack": {"electron_barrier_ev": null, "hole_barrier_ev": null, "r2scan_gap_at_one_k_point_ev": 0.028}, "mean_of_all_stacks": {"electron_barrier_ev": null, "hole_barrier_ev": null, "percent_with_a_gap": 10.0}, "partly_crystallised": false, "strongest_bragg_peak_of_the_cations": 0.275, "mean_atom_of_the_channel_faces": {"bonds_to_insulator_anions": 2.125, "bonds_to_insulator_cations": 0.062, "bonds_along_the_face": 0.0, "share_with_under_four_bonds": 0.0}, "largest_force_left_ev_angstrom": 0.108, "quench_ps": 13.8, "structure_from_learned_potential": {"lattice_angstrom": [[10.88, 0.0, 0.0], [0.0, 10.88, 0.0], [0.0, 0.0, 31.687]], "sites_fractional": [["Si", 0.9828, 0.9831, 0.4271], ["Si", 0.2709, 0.2823, 0.4344], ["Si", 0.9911, 0.4753, 0.4309], ["Si", 0.2795, 0.7807, 0.4478], ["Si", 0.4806, 0.9915, 0.4276], ["Si", 0.7747, 0.2745, 0.4277], ["Si", 0.4797, 0.4901, 0.4311], ["Si", 0.7746, 0.7743, 0.4323], ["Si", 0.1302, 0.3756, 0.3862], ["Si", 0.3672, 0.131, 0.3876], ["Si", 0.1353, 0.8684, 0.3903], ["Si", 0.3703, 0.6331, 0.3885], ["Si", 0.6227, 0.3792, 0.3874], ["Si", 0.8769, 0.1272, 0.3853], ["Si", 0.6263, 0.8763, 0.3882], ["Si", 0.879, 0.6245, 0.3904], ["Si", 0.0043, 0.2511, 0.3433], ["Si", 0.2475, 0.0004, 0.3447], ["Si", 0.0034, 0.7497, 0.3458], ["Si", 0.2526, 0.5051, 0.3441], ["Si", 0.5002, 0.2499, 0.3445], ["Si", 0.7491, 0.0007, 0.3438], ["Si", 0.501, 0.7496, 0.3447], ["Si", 0.751, 0.5035, 0.345], ["Si", 0.125, 0.125, 0.3004], ["Si", 0.375, 0.375, 0.3004], ["Si", 0.125, 0.625, 0.3004], ["Si", 0.375, 0.875, 0.3004], ["Si", 0.625, 0.125, 0.3004], ["Si", 0.875, 0.375, 0.3004], ["Si", 0.625, 0.625, 0.3004], ["Si", 0.875, 0.875, 0.3004], ["Si", 0.0, 0.0, 0.2575], ["Si", 0.25, 0.25, 0.2575], ["Si", 0.0, 0.5, 0.2575], ["Si", 0.25, 0.75, 0.2575], ["Si", 0.5, 0.0, 0.2575], ["Si", 0.75, 0.25, 0.2575], ["Si", 0.5, 0.5, 0.2575], ["Si", 0.75, 0.75, 0.2575], ["Si", 0.125, 0.375, 0.2146], ["Si", 0.375, 0.125, 0.2146], ["Si", 0.125, 0.875, 0.2146], ["Si", 0.375, 0.625, 0.2146], ["Si", 0.625, 0.375, 0.2146], ["Si", 0.875, 0.125, 0.2146], ["Si", 0.625, 0.875, 0.2146], ["Si", 0.875, 0.625, 0.2146], ["Si", 0.0, 0.25, 0.1717], ["Si", 0.25, 0.0, 0.1717], ["Si", 0.0, 0.75, 0.1717], ["Si", 0.25, 0.5, 0.1717], ["Si", 0.5, 0.25, 0.1717], ["Si", 0.75, 0.0, 0.1717], ["Si", 0.5, 0.75, 0.1717], ["Si", 0.75, 0.5, 0.1717], ["Si", 0.125, 0.125, 0.1288], ["Si", 0.375, 0.375, 0.1288], ["Si", 0.125, 0.625, 0.1288], ["Si", 0.375, 0.875, 0.1288], ["Si", 0.625, 0.125, 0.1288], ["Si", 0.875, 0.375, 0.1288], ["Si", 0.625, 0.625, 0.1288], ["Si", 0.875, 0.875, 0.1288], ["Si", 0.0036, 0.9999, 0.0842], ["Si", 0.25, 0.2438, 0.0851], ["Si", 0.0005, 0.4982, 0.0839], ["Si", 0.2526, 0.7471, 0.0848], ["Si", 0.504, 0.9988, 0.0849], ["Si", 0.7433, 0.2542, 0.0843], ["Si", 0.5012, 0.5007, 0.0833], ["Si", 0.7499, 0.7454, 0.0847], ["Si", 0.1173, 0.3594, 0.0412], ["Si", 0.382, 0.125, 0.0418], ["Si", 0.1352, 0.8762, 0.0414], ["Si", 0.3698, 0.6184, 0.0391], ["Si", 0.6234, 0.3777, 0.0373], ["Si", 0.8869, 0.1446, 0.0453], ["Si", 0.6216, 0.8663, 0.0409], ["Si", 0.876, 0.624, 0.04], ["Si", 0.9668, 0.2716, 0.9921], ["Si", 0.2796, 0.9844, 0.9981], ["Si", 0.9908, 0.7702, 0.0003], ["Si", 0.2606, 0.464, 0.9997], ["Si", 0.4769, 0.2672, 0.9947], ["Si", 0.7593, 0.9274, 0.9884], ["Si", 0.4732, 0.7633, 0.9942], ["Si", 0.7656, 0.4892, 0.9935], ["Ga", 0.8054, 0.4853, 0.783], ["Al", 0.3841, 0.0126, 0.5715], ["O", 0.6393, 0.4778, 0.8687], ["O", 0.9805, 0.026, 0.6454], ["O", 0.4896, 0.9465, 0.7958], ["O", 0.0049, 0.0468, 0.7389], ["O", 0.4907, 0.6555, 0.8682], ["Ga", 0.4266, 0.1455, 0.7324], ["O", 0.3576, 0.4148, 0.8512], ["O", 0.1088, 0.9156, 0.887], ["Ga", 0.4871, 0.7623, 0.5855], ["Ga", 0.1926, 0.8719, 0.7387], ["Ga", 0.4786, 0.8598, 0.7484], ["O", 0.2178, 0.465, 0.7316], ["Ga", 0.6342, 0.6258, 0.9071], ["O", 0.5904, 0.1864, 0.7302], ["Ga", 0.9953, 0.7421, 0.5664], ["Ga", 0.258, 0.2439, 0.5368], ["Ga", 0.9122, 0.0332, 0.5244], ["O", 0.5897, 0.6973, 0.6314], ["O", 0.9549, 0.3407, 0.628], ["O", 0.7077, 0.5492, 0.9515], ["O", 0.1911, 0.6076, 0.8085], ["Ga", 0.2423, 0.6236, 0.752], ["Ga", 0.6186, 0.1066, 0.511], ["O", 0.3701, 0.3707, 0.9843], ["O", 0.8892, 0.2068, 0.5448], ["Ga", 0.5012, 0.5168, 0.8364], ["O", 0.1898, 0.8445, 0.4864], ["O", 0.9743, 0.0323, 0.82], ["O", 0.4651, 0.526, 0.6972], ["O", 0.7109, 0.6186, 0.7957], ["O", 0.7497, 0.9958, 0.5134], ["Ga", 0.3481, 0.407, 0.6923], ["O", 0.2113, 0.9726, 0.7863], ["O", 0.7148, 0.8331, 0.9525], ["Al", 0.0736, 0.4011, 0.7564], ["O", 0.3264, 0.7695, 0.7541], ["Ga", 0.1658, 0.9995, 0.5046], ["O", 0.0602, 0.5087, 0.4742], ["Ga", 0.0287, 0.6232, 0.8286], ["Ga", 0.3456, 0.475, 0.5895], ["O", 0.3555, 0.8886, 0.878], ["Ga", 0.8422, 0.9225, 0.6463], ["O", 0.9887, 0.1973, 0.948], ["O", 0.2086, 0.2456, 0.4794], ["Ga", 0.1045, 0.9715, 0.6077], ["O", 0.4274, 0.9838, 0.7091], ["O", 0.094, 0.2682, 0.7838], ["O", 0.18, 0.5043, 0.9597], ["Ga", 0.7559, 0.6666, 0.633], ["O", 0.473, 0.926, 0.6223], ["O", 0.1452, 0.2242, 0.5831], ["Ga", 0.2418, 0.5323, 0.8601], ["Ga", 0.2632, 0.2157, 0.6322], ["O", 0.5677, 0.7358, 0.7226], ["Ga", 0.7401, 0.2027, 0.7613], ["Ga", 0.4755, 0.6823, 0.6745], ["O", 0.7492, 0.3351, 0.8026], ["Ga", 0.6217, 0.006, 0.6111], ["O", 0.5284, 0.0756, 0.4653], ["O", 0.7368, 0.7386, 0.4812], ["O", 0.2424, 0.0543, 0.955], ["O", 0.9862, 0.4107, 0.7091], ["Al", 0.1114, 0.4996, 0.5255], ["Al", 0.0688, 0.0802, 0.6898], ["O", 0.592, 0.9955, 0.8958], ["O", 0.0192, 0.0433, 0.4747], ["O", 0.795, 0.5029, 0.6453], ["O", 0.3598, 0.854, 0.5564], ["O", 0.8701, 0.6451, 0.5881], ["O", 0.7358, 0.4893, 0.729], ["O", 0.3822, 0.2046, 0.5862], ["O", 0.3907, 0.8812, 0.4442], ["O", 0.5512, 0.5404, 0.4717], ["Ga", 0.764, 0.3223, 0.5222], ["O", 0.3157, 0.6649, 0.4789], ["Ga", 0.6861, 0.3206, 0.857], ["O", 0.11, 0.7239, 0.721], ["O", 0.1919, 0.9668, 0.6906], ["O", 0.8813, 0.3751, 0.4409], ["O", 0.7963, 0.257, 0.7015], ["O", 0.5191, 0.2096, 0.9505], ["Al", 0.3967, 0.7472, 0.8999], ["O", 0.7405, 0.2158, 0.8981], ["O", 0.3704, 0.8702, 0.983], ["O", 0.6134, 0.1786, 0.6264], ["Al", 0.1231, 0.618, 0.9279], ["O", 0.2487, 0.4065, 0.6408], ["O", 0.5438, 0.0281, 0.5574], ["O", 0.9431, 0.7657, 0.8349], ["O", 0.2627, 0.6571, 0.9006], ["O", 0.7589, 0.4847, 0.5294], ["O", 0.2978, 0.0765, 0.5273], ["O", 0.8785, 0.8812, 0.4383], ["O", 0.0637, 0.0074, 0.5534], ["Al", 0.3449, 0.929, 0.6619], ["O", 0.7132, 0.7537, 0.8746], ["O", 0.973, 0.5066, 0.7886], ["Ga", 0.5914, 0.5778, 0.7462], ["Al", 0.5331, 0.2725, 0.59], ["Ga", 0.7682, 0.7619, 0.8191], ["Al", 0.9258, 0.4994, 0.6072], ["Ga", 0.0407, 0.7088, 0.6662], ["O", 0.1242, 0.6522, 0.5451], ["O", 0.8545, 0.9717, 0.8927], ["Ga", 0.6728, 0.1628, 0.6798], ["O", 0.0473, 0.5525, 0.6438], ["O", 0.1291, 0.2229, 0.6731], ["O", 0.7534, 0.9021, 0.5948], ["O", 0.7087, 0.0006, 0.6683], ["O", 0.2937, 0.1105, 0.8566], ["Ga", 0.6583, 0.6026, 0.5089], ["O", 0.0733, 0.8052, 0.616], ["Ga", 0.2788, 0.7223, 0.5322], ["O", 0.9034, 0.893, 0.9969], ["O", 0.2648, 0.0239, 0.6191], ["O", 0.4979, 0.716, 0.9442], ["O", 0.4938, 0.4191, 0.6042], ["Al", 0.0817, 0.3883, 0.6619], ["Ga", 0.3515, 0.9708, 0.8252], ["Ga", 0.8517, 0.023, 0.7774], ["O", 0.9086, 0.8425, 0.5329], ["O", 0.9981, 0.4362, 0.5592], ["O", 0.3799, 0.3826, 0.4443], ["O", 0.0327, 0.7205, 0.9542], ["O", 0.6168, 0.2555, 0.5427], ["O", 0.3575, 0.2065, 0.7792], ["O", 0.3697, 0.6355, 0.5758], ["Al", 0.8281, 0.4119, 0.6904], ["O", 0.3373, 0.7671, 0.6648], ["O", 0.7642, 0.8838, 0.7822], ["Al", 0.7098, 0.8953, 0.9024], ["O", 0.7607, 0.0692, 0.9717], ["Al", 0.9771, 0.9183, 0.8599], ["O", 0.7341, 0.2257, 0.4745], ["Al", 0.7449, 0.8419, 0.5352], ["Ga", 0.2392, 0.0023, 0.9017], ["Ga", 0.8566, 0.1173, 0.9259], ["O", 0.4735, 0.5191, 0.781], ["Al", 0.9967, 0.2809, 0.5779], ["O", 0.0731, 0.5442, 0.8785], ["Al", 0.5846, 0.1479, 0.9059], ["Ga", 0.098, 0.1042, 0.7874], ["O", 0.8684, 0.7636, 0.6665], ["O", 0.6195, 0.7361, 0.5471], ["Ga", 0.3807, 0.2457, 0.8342], ["O", 0.252, 0.4208, 0.5429], ["O", 0.3744, 0.2401, 0.6846], ["O", 0.5368, 0.2314, 0.8581], ["O", 0.8703, 0.3838, 0.9816]]}, "structure_after_r2scan": {"lattice_angstrom": [[10.88, 0.0, 0.0], [0.0, 10.88, 0.0], [0.0, 0.0, 31.687]], "sites_fractional": [["Si", 0.9793, 0.9878, 0.4265], ["Si", 0.2718, 0.2727, 0.4343], ["Si", 0.9911, 0.475, 0.4312], ["Si", 0.2693, 0.8011, 0.4492], ["Si", 0.4845, 0.9922, 0.4273], ["Si", 0.7748, 0.2755, 0.4276], ["Si", 0.4751, 0.4847, 0.4331], ["Si", 0.7769, 0.7763, 0.4312], ["Si", 0.1305, 0.3728, 0.3879], ["Si", 0.3708, 0.1296, 0.3873], ["Si", 0.1347, 0.8723, 0.3909], ["Si", 0.3726, 0.6262, 0.3879], ["Si", 0.6213, 0.3797, 0.3882], ["Si", 0.8741, 0.1291, 0.3841], ["Si", 0.628, 0.8762, 0.3882], ["Si", 0.88, 0.6241, 0.3909], ["Si", 0.0049, 0.2519, 0.3432], ["Si", 0.2491, 0.0009, 0.3446], ["Si", 0.0038, 0.7496, 0.3461], ["Si", 0.2514, 0.502, 0.3442], ["Si", 0.5006, 0.2511, 0.3442], ["Si", 0.7484, 0.9998, 0.3432], ["Si", 0.5008, 0.749, 0.3451], ["Si", 0.7507, 0.5036, 0.3453], ["Si", 0.125, 0.125, 0.3004], ["Si", 0.375, 0.375, 0.3004], ["Si", 0.125, 0.625, 0.3004], ["Si", 0.375, 0.875, 0.3004], ["Si", 0.625, 0.125, 0.3004], ["Si", 0.875, 0.375, 0.3004], ["Si", 0.625, 0.625, 0.3004], ["Si", 0.875, 0.875, 0.3004], ["Si", 0.0, 0.0, 0.2575], ["Si", 0.25, 0.25, 0.2575], ["Si", 0.0, 0.5, 0.2575], ["Si", 0.25, 0.75, 0.2575], ["Si", 0.5, 0.0, 0.2575], ["Si", 0.75, 0.25, 0.2575], ["Si", 0.5, 0.5, 0.2575], ["Si", 0.75, 0.75, 0.2575], ["Si", 0.125, 0.375, 0.2146], ["Si", 0.375, 0.125, 0.2146], ["Si", 0.125, 0.875, 0.2146], ["Si", 0.375, 0.625, 0.2146], ["Si", 0.625, 0.375, 0.2146], ["Si", 0.875, 0.125, 0.2146], ["Si", 0.625, 0.875, 0.2146], ["Si", 0.875, 0.625, 0.2146], ["Si", 0.0, 0.25, 0.1717], ["Si", 0.25, 0.0, 0.1717], ["Si", 0.0, 0.75, 0.1717], ["Si", 0.25, 0.5, 0.1717], ["Si", 0.5, 0.25, 0.1717], ["Si", 0.75, 0.0, 0.1717], ["Si", 0.5, 0.75, 0.1717], ["Si", 0.75, 0.5, 0.1717], ["Si", 0.125, 0.125, 0.1288], ["Si", 0.375, 0.375, 0.1288], ["Si", 0.125, 0.625, 0.1288], ["Si", 0.375, 0.875, 0.1288], ["Si", 0.625, 0.125, 0.1288], ["Si", 0.875, 0.375, 0.1288], ["Si", 0.625, 0.625, 0.1288], ["Si", 0.875, 0.875, 0.1288], ["Si", 0.9967, 0.0042, 0.0824], ["Si", 0.2496, 0.2456, 0.086], ["Si", 0.0022, 0.4984, 0.0852], ["Si", 0.2506, 0.7494, 0.0847], ["Si", 0.5022, 0.0002, 0.0865], ["Si", 0.7429, 0.2537, 0.0837], ["Si", 0.5005, 0.502, 0.0835], ["Si", 0.7512, 0.7448, 0.0866], ["Si", 0.1256, 0.3689, 0.0424], ["Si", 0.3825, 0.1278, 0.0436], ["Si", 0.131, 0.8795, 0.0417], ["Si", 0.3712, 0.6225, 0.0392], ["Si", 0.6247, 0.3813, 0.0376], ["Si", 0.8736, 0.1439, 0.0381], ["Si", 0.6195, 0.8644, 0.045], ["Si", 0.8787, 0.6255, 0.0426], ["Si", 0.9738, 0.2892, 0.9959], ["Si", 0.279, 0.988, 0.0012], ["Si", 0.9902, 0.767, 0.0016], ["Si", 0.2667, 0.4677, 0.0002], ["Si", 0.4787, 0.2683, 0.9971], ["Si", 0.7544, 0.9363, 0.9954], ["Si", 0.4741, 0.7697, 0.9966], ["Si", 0.7677, 0.4991, 0.996], ["Ga", 0.8044, 0.5031, 0.7855], ["Al", 0.3909, 0.0203, 0.5776], ["O", 0.6463, 0.494, 0.8724], ["O", 0.9813, 0.0393, 0.6464], ["O", 0.4892, 0.9479, 0.8009], ["O", 0.9989, 0.061, 0.7406], ["O", 0.492, 0.6681, 0.8697], ["Ga", 0.4282, 0.162, 0.7344], ["O", 0.3584, 0.4314, 0.8524], ["O", 0.1064, 0.9456, 0.8889], ["Ga", 0.4923, 0.7473, 0.582], ["Ga", 0.1903, 0.8903, 0.7421], ["Ga", 0.4757, 0.872, 0.7516], ["O", 0.2162, 0.4799, 0.7336], ["Ga", 0.6343, 0.6391, 0.9099], ["O", 0.5927, 0.2022, 0.7314], ["Ga", 0.9964, 0.7529, 0.5667], ["Ga", 0.2656, 0.2501, 0.5413], ["Ga", 0.9128, 0.0406, 0.5231], ["O", 0.5864, 0.7157, 0.6316], ["O", 0.9541, 0.3545, 0.6285], ["O", 0.7132, 0.571, 0.9552], ["O", 0.1891, 0.6307, 0.8098], ["Ga", 0.2293, 0.643, 0.7519], ["Ga", 0.616, 0.1122, 0.5115], ["O", 0.374, 0.3715, 0.9847], ["O", 0.8895, 0.2186, 0.545], ["Ga", 0.5075, 0.5283, 0.8386], ["O", 0.2013, 0.8775, 0.4901], ["O", 0.9658, 0.0502, 0.8225], ["O", 0.4643, 0.5433, 0.6979], ["O", 0.711, 0.6351, 0.7995], ["O", 0.749, 0.003, 0.5142], ["Ga", 0.346, 0.4238, 0.6941], ["O", 0.2073, 0.9882, 0.7909], ["O", 0.6792, 0.8996, 0.9547], ["Al", 0.0719, 0.4156, 0.7577], ["O", 0.3227, 0.7837, 0.7548], ["Ga", 0.1724, 0.04, 0.5014], ["O", 0.0604, 0.5077, 0.4747], ["Ga", 0.0266, 0.6403, 0.8305], ["Ga", 0.3444, 0.4804, 0.5895], ["O", 0.3525, 0.9, 0.8816], ["Ga", 0.8435, 0.936, 0.6468], ["O", 0.9934, 0.2127, 0.9513], ["O", 0.2138, 0.2187, 0.48], ["Ga", 0.101, 0.9901, 0.6059], ["O", 0.4247, 0.999, 0.7146], ["O", 0.0916, 0.2814, 0.7847], ["O", 0.1855, 0.5031, 0.9596], ["Ga", 0.7551, 0.6822, 0.6326], ["O", 0.4672, 0.9817, 0.6293], ["O", 0.1454, 0.2384, 0.5854], ["Ga", 0.2426, 0.5498, 0.8595], ["Ga", 0.2627, 0.2272, 0.6349], ["O", 0.5653, 0.7492, 0.7247], ["Ga", 0.7411, 0.2224, 0.7621], ["Ga", 0.4728, 0.7023, 0.676], ["O", 0.753, 0.3488, 0.8052], ["Ga", 0.6239, 0.0226, 0.613], ["O", 0.523, 0.0743, 0.467], ["O", 0.7387, 0.7413, 0.4803], ["O", 0.241, 0.0635, 0.9592], ["O", 0.9865, 0.4274, 0.71], ["Al", 0.114, 0.511, 0.5256], ["Al", 0.0664, 0.0951, 0.6914], ["O", 0.5904, 0.0195, 0.8862], ["O", 0.0137, 0.0533, 0.4731], ["O", 0.7945, 0.5186, 0.6464], ["O", 0.3722, 0.8591, 0.5624], ["O", 0.8697, 0.6567, 0.5882], ["O", 0.7373, 0.5061, 0.7313], ["O", 0.3851, 0.2248, 0.5903], ["O", 0.3952, 0.8789, 0.4417], ["O", 0.5423, 0.5413, 0.4739], ["Ga", 0.7636, 0.326, 0.5214], ["O", 0.2986, 0.6802, 0.4784], ["Ga", 0.6946, 0.3369, 0.8609], ["O", 0.1055, 0.7432, 0.7215], ["O", 0.1928, 0.9884, 0.6951], ["O", 0.8804, 0.3754, 0.4423], ["O", 0.7968, 0.276, 0.7044], ["O", 0.5228, 0.2032, 0.9539], ["Al", 0.3966, 0.7576, 0.902], ["O", 0.7394, 0.2295, 0.9041], ["O", 0.3724, 0.8769, 0.9848], ["O", 0.6272, 0.2011, 0.6262], ["Al", 0.1257, 0.6178, 0.9291], ["O", 0.249, 0.4203, 0.6419], ["O", 0.5476, 0.0362, 0.5594], ["O", 0.9413, 0.784, 0.8395], ["O", 0.2633, 0.6673, 0.9026], ["O", 0.7617, 0.4884, 0.528], ["O", 0.3042, 0.0841, 0.5347], ["O", 0.8799, 0.883, 0.4392], ["O", 0.0643, 0.0284, 0.5515], ["Al", 0.3432, 0.953, 0.6656], ["O", 0.714, 0.772, 0.8798], ["O", 0.9732, 0.5216, 0.7903], ["Ga", 0.5881, 0.5885, 0.7459], ["Al", 0.5379, 0.2897, 0.5908], ["Ga", 0.7676, 0.7767, 0.8231], ["Al", 0.926, 0.5124, 0.6078], ["Ga", 0.0403, 0.7244, 0.6659], ["O", 0.1251, 0.6653, 0.5447], ["O", 0.8523, 0.9913, 0.8983], ["Ga", 0.6758, 0.1813, 0.6804], ["O", 0.0473, 0.5665, 0.6442], ["O", 0.1264, 0.2386, 0.6748], ["O", 0.7505, 0.9098, 0.5965], ["O", 0.7138, 0.0193, 0.6695], ["O", 0.3056, 0.1267, 0.8617], ["Ga", 0.6625, 0.6047, 0.5062], ["O", 0.0718, 0.822, 0.6153], ["Ga", 0.2768, 0.7436, 0.5323], ["O", 0.8894, 0.8755, 0.9931], ["O", 0.2565, 0.0402, 0.6218], ["O", 0.5005, 0.7244, 0.9462], ["O", 0.4979, 0.4378, 0.6037], ["Al", 0.0808, 0.4023, 0.6626], ["Ga", 0.353, 0.9864, 0.829], ["Ga", 0.8476, 0.0387, 0.7786], ["O", 0.9089, 0.8537, 0.5338], ["O", 0.002, 0.4499, 0.5604], ["O", 0.376, 0.3763, 0.4477], ["O", 0.034, 0.7168, 0.956], ["O", 0.6141, 0.2643, 0.5422], ["O", 0.3627, 0.2123, 0.7831], ["O", 0.3672, 0.6367, 0.5716], ["Al", 0.8286, 0.431, 0.6922], ["O", 0.3394, 0.7907, 0.6645], ["O", 0.7631, 0.8992, 0.7859], ["Al", 0.7012, 0.9207, 0.9019], ["O", 0.7938, 0.0866, 0.9922], ["Al", 0.9733, 0.9384, 0.8633], ["O", 0.7317, 0.2265, 0.4743], ["Al", 0.746, 0.8492, 0.5357], ["Ga", 0.2427, 0.0186, 0.9053], ["Ga", 0.8602, 0.1353, 0.9312], ["O", 0.4877, 0.5153, 0.7832], ["Al", 0.9968, 0.2937, 0.5782], ["O", 0.0743, 0.5537, 0.8789], ["Al", 0.5801, 0.164, 0.9054], ["Ga", 0.0927, 0.1179, 0.7896], ["O", 0.8676, 0.777, 0.6666], ["O", 0.627, 0.7356, 0.5465], ["Ga", 0.383, 0.2638, 0.8365], ["O", 0.2524, 0.4248, 0.542], ["O", 0.3728, 0.2559, 0.6873], ["O", 0.5398, 0.2594, 0.8609], ["O", 0.8752, 0.3981, 0.9823]]}, "definitions": "The barrier for holes is the channel's valence edge less the insulator's, and that for electrons is the insulator's conduction edge less the channel's. By our own rule, the glass's valence edge passes over one filled level for every 20 anions, which in oxides usually puts it 0.2 to 0.7 eV under the highest, and with nitrogen can put it further. Its conduction edge passes over up to as many empty levels that are spread over fewer than ten atoms.", "notes_on_the_results": {"why_null": "Most of this design's stacks have no gap, so charge can cross their interfaces and pin the line-up. The mean barriers are left null, as are those of each stack with no gap."}, "run_times": ["r²SCAN and HSE06 on the channel's crystal in our DFT code (8 atoms): 26 s on 16 vCPUs (Intel Xeon).", "melt, quench and vibrations of the glass with PET-MAD, 6 runs (125 atoms): 1,262 to 3,240 s each on 4 vCPUs (AMD EPYC, Intel Xeon).", "r²SCAN relaxation of the glass in our DFT code, 6 runs (125 atoms): 113 to 561 s each on 16 vCPUs (AMD EPYC, Intel Xeon).", "levels of the glass in our DFT code, once with HSE06 and twice with dielectric-dependent PBE0, 6 runs (125 atoms): 274 to 1,217 s each on 16 vCPUs (AMD EPYC, Intel Xeon).", "melt and quench of the insulator on the channel with PET-MAD, 10 runs (239 atoms): 563 to 1,585 s each on 16 vCPUs (AMD EPYC, Intel Xeon).", "r²SCAN relaxation of the stack in our DFT code, 10 runs (239 atoms): 117 to 269 s each on 16 vCPUs (AMD EPYC, Intel Xeon)."]}